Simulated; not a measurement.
{"formula": "ZrTiInN", "space_group": "P-3m1", "property": "plasma frequency and Fermi velocity", "method": {"name": "r²SCAN", "program": "The DFT code and BoltzTraP2 26.3.1", "known_error": "In our tests on 28 metals, its plasma frequencies missed the measured ones by 13% in the median and were mostly too high, most of all in the magnets Fe and FeSn, at 1.7 and 2.6 times the measured."}, "notes": ["BoltzTraP2 interpolated the bands from 181 irreducible k-points. The sums over the Fermi surface are at 300 K, without spin–orbit coupling. The plasma frequency is Drude's, unscreened. All electrons are taken to have one mean free path λ, which isn't calculated. Correlations that make electrons heavier are left out."], "values": {"plasma_frequency_eV": 2.84, "rms_fermi_velocity_1e5_m_per_s": 3.33, "resistivity_times_mean_free_path_1e-16_ohm_m2": 23.3, "lowest_plasma_frequency_eV": 2.15, "highest_plasma_frequency_eV": 3.14, "resistivity_times_mean_free_path_along_best_axis_1e-16_ohm_m2": 18.9, "resistivity_times_mean_free_path_along_worst_axis_1e-16_ohm_m2": 44.3}, "structure": {"cell": {"a": 3.194, "c": 14.449}, "sites": [["Zr", "2d", "1/3", "2/3", 0.0893], ["Ti", "2d", "1/3", "2/3", 0.4277], ["In", "2d", "1/3", "2/3", 0.736], ["N", "1a", 0, 0, 0], ["N", "1b", 0, 0, 0.5]], "relaxed_in": "r²SCAN", "starting_structure": "a calculated one, made by putting other elements into a structure from the Materials Project or the Crystallography Open Database and relaxing it with the learned potential PET-OMat"}, "ground_state": {"method": "r²SCAN", "program": "dft", "energy_above_hull_meV_per_atom": 27, "magnetic_order": "none"}, "notes_on_the_results": {"notes": ["The plasma frequency is 3.14 eV in the ab plane and 2.15 along c, with a root mean square of 2.84. On their own k-mesh, these sums have 0.45 states per eV and atom at the Fermi level.", "The resistivity times λ is 18.9 × 10⁻¹⁶ Ω m² in the ab plane and 44.3 along c, with a harmonic mean of 23.3."]}, "run_times": {"this_property": ["r²SCAN single point with band energies (8 atoms, 432 k-points, bands at 100 k-points): 16 s on 4 vCPUs (AMD EPYC).", "r²SCAN single point with band energies, 2 runs (8 atoms, 432 k-points): 7 s (bands at 181 k-points) and 12 s (bands at 320 k-points) on 16 vCPUs.", "BoltzTraP2, band interpolation and Boltzmann transport, 2 runs (8 atoms, 7 bands): 4 s (100 irreducible k-points) and 5 s (181 irreducible k-points) on 4 vCPUs (AMD EPYC).", "Together these used 6.7 vCPU-minutes."]}}